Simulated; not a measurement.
{"formula": "Mg5InGa", "space_group": "P4/mmm", "property": "electric field gradients and quadrupole couplings", "method": {"name": "r²SCAN", "program": "dft", "known_error": "In our tests on 74 crystals, 83 quadrupole couplings of various elements lay typically 10% from the measured ones, and within 25% four times in five, though small ones can be far off."}, "notes": ["The gradients are for atoms at rest. Vzz is the tensor's principal value of largest size. A coupling is the size of eQVzz/h, for the isotope's tabulated quadrupole moment Q (Stone, IAEA, INDC(NDS)-0833, 2021). A site's number counts its element's sites in the structure's order.", "Spin–orbit coupling is left out, which can move the gradients at and beside In. In our tests it moved some heavy elements' by next to nothing, and Bi's in Bi₂Se₃ by over half."], "caution": "Some of these results are doubtful; see the notes after them.", "values": {"sites": {"Mg1": {"Vzz_1e21_V_per_m2": -0.98, "asymmetry": 0.0, "isotope": "25Mg", "quadrupole_coupling_size_MHz": 4.7, "highest_NQR_line_MHz": 1.41}, "Mg2": {"Vzz_1e21_V_per_m2": -0.98, "asymmetry": 0.63, "isotope": "25Mg", "quadrupole_coupling_size_MHz": 4.73, "highest_NQR_line_MHz": 1.33}, "In": {"Vzz_1e21_V_per_m2": 6.66, "asymmetry": 0.0, "isotope": "115In", "quadrupole_coupling_size_MHz": 124, "highest_NQR_line_MHz": 20.7}, "Ga": {"Vzz_1e21_V_per_m2": 5.66, "asymmetry": 0.0, "Vzz_axis": "along c", "isotope": "69Ga", "quadrupole_coupling_size_MHz": 23.4, "highest_NQR_line_MHz": 11.7}}}, "structure": {"cell": {"a": 4.542, "c": 7.613}, "sites": [["Mg", "1a", 0, 0, 0], ["Mg", "4i", 0, 0.5, 0.2921], ["In", "1c", 0.5, 0.5, 0], ["Ga", "1d", 0.5, 0.5, 0.5]], "relaxed_in": "r²SCAN", "starting_structure": "a calculated one from the Alexandria database"}, "ground_state": {"method": "r²SCAN", "program": "dft", "energy_above_hull_meV_per_atom": 49, "magnetic_order": "none"}, "notes_on_the_results": {"notes": ["By Löwdin's projections, Ga's p orbital along the axis of Vzz holds 1.07 electrons, and the two across it 1.35 each on average. These counts move charge from anions to cations, so they compare only between sites with like neighbours, and to about 0.03 electron. In our tests such counts followed large changes of a gradient, but not always those of about 10%.", "At Mg1, Mg2 and In, a coarser mesh of k-points may change the gradient by up to a quarter, or by 0.04 × 10²¹ V/m² where it is small."]}, "run_times": {"this_property": ["r²SCAN single point with electric field gradients (7 atoms, 2,592 k-points): 11 s on 16 vCPUs (Intel Xeon).", "r²SCAN single point with electric field gradients (7 atoms, 1,210 k-points): 19 s on 4 vCPUs (Intel Xeon).", "r²SCAN single point (7 atoms, 576 k-points): 24 s on 4 vCPUs (Intel Xeon).", "Together these used 5.8 vCPU-minutes."]}}